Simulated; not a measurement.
{"formula": "NaCrAs2O7", "space_group": "C2", "property": "band gap and magnetic moments under pressure", "method": {"name": "r²SCAN+U (U = 1 eV on Cr), from cells of slightly less and more volume with the shape and atoms relaxed, at 0 K", "program": "dft", "known_error": "In our tests of r²SCAN on nine mostly stiff crystals without moments, the gap's dE/d ln V was on average 1.0 eV from the measured one and its dE/dP 7 meV per GPa, though a soft crystal's error per GPa can be many times that, and those tests say nothing of a magnet's slopes."}, "notes": ["The remaining notes are on the crystal's structure and ground state.", "In our tests on oxides, the gap in r²SCAN with a U missed measured ones by 0.5 eV on average, and was about as often too wide as too narrow.", "r²SCAN+U can choose the wrong magnetic order, or give one to a crystal that really has none."], "caution": "Some of these results are doubtful; see the notes after them.", "structure": {"cell": {"a": 6.835, "b": 8.417, "c": 4.682, "beta": 101.63}, "sites": [["Na", "2a", 0, 0, 0], ["Cr", "2a", 0, 0.6157, 0], ["As", "4c", 0.2174, 0.2776, 0.4149], ["O", "2b", 0, 0.1941, 0.5], ["O", "4c", 0.1194, 0.7903, 0.2673], ["O", "4c", 0.1711, 0.4527, 0.2522], ["O", "4c", 0.2291, 0.6329, 0.8028]], "relaxed_in": "r²SCAN+U (U = 1 eV on Cr)", "starting_structure": "a calculated one from the Open Quantum Materials Database"}, "values": {"gap_slope_with_pressure_meV_per_GPa": 26.4, "gap_slope_with_log_volume_eV": -3.06, "least_direct_gap_slope_with_log_volume_eV": -3.1, "log_moment_slope_with_log_volume": 0.1, "hydrostatic_bulk_modulus_GPa": 116}, "ground_state": {"method": "r²SCAN+U", "program": "dft", "energy_above_hull_meV_per_atom": 5, "band_gap_eV": 3.03, "magnetic_order": "antiferromagnetic"}, "notes_on_the_results": {"notes": ["With 2% less and more volume (steps of 0.02 in ln V), and the shape and atoms relaxed, in the same magnetic order, the pressure changes by +2.41 and −2.23 GPa, which is a bulk modulus of 116 GPa. Each 1% of volume changes a by 0.30%, b by 0.48% and c by 0.25%, and the angles too.", "The r²SCAN+U gap changes by +60 meV when squeezed and by −62 meV when stretched, so dE/d ln V is −3.06 eV and dE/dP is 26.4 meV per GPa.", "The least direct gap changes by +61 meV when squeezed and by −63 meV when stretched, so its dE/d ln V is −3.10 eV and its dE/dP is 26.7 meV per GPa.", "The integral of the spin density's size, which is 0.29 μB per atom, changes by −0.19% when squeezed and by +0.21% when stretched, so d ln m/d ln V is 0.10.", "Its elastic constants didn't settle whether the structure is mechanically stable, and these results are for it with its symmetry kept."]}, "run_times": {"this_property": ["r²SCAN+U relaxation in a fixed cell, 7 runs (22 atoms, 144 k-points, spin-polarised): from 73 s (3 steps) to 2.9 min (6 steps) on 16 vCPUs (Intel Xeon), summing to 15 min.", "r²SCAN+U single point with band energies, 3 runs (22 atoms, 144 k-points, spin-polarised): from 53 s to 62 s (both of those: bands at 55 k-points) on 16 vCPUs (Intel Xeon), summing to 2.9 min.", "Together these used 4.6 vCPU-hours."]}}